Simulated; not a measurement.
{"formula": "Zn2Ti2SnO7", "space_group": "Cmcm", "property": "Mössbauer parameters", "of": {"nucleus": "119Sn"}, "method": {"name": "r²SCAN", "program": "dft", "known_error": "In our tests its isomer shifts missed 27 measured ones by 0.12 mm/s on average, and its splittings were typically a quarter off, and too large for tin(II)."}, "notes": ["The parameters are for atoms at rest. Velocities are for the γ ray of 23.87 keV. The splitting has the sign of eQVzz, for the excited level's tabulated quadrupole moment Q of −132 mb (Stone, IAEA, INDC(NDS)-0833, 2021).", "The isomer shift is against CaSnO₃ or SnO₂, from the density at the nucleus by a straight line that is fitted to the measured shifts of 27 sites. How well it ranks similar crystals hasn't been tested.", "Spin–orbit coupling is left out, which can move the gradients at and beside Sn. In our tests it moved some heavy elements' by next to nothing, and Bi's in Bi₂Se₃ by over half.", "The remaining notes are on the crystal's structure and ground state.", "The gap in r²SCAN is typically 20 to 30% too narrow, by our tests."], "values": {"sites": {"Sn": {"isomer_shift_mm_per_s": 3.59, "quadrupole_splitting_mm_per_s": 1.27, "Vzz_1e21_V_per_m2": -14.8, "asymmetry": 0.41, "Vzz_axis": "along b (towards a neighbouring O)"}}}, "structure": {"cell": {"a": 14.017, "b": 7.145, "c": 6.522}, "sites": [["Zn", "8e", 0.1945, 0, 0], ["Ti", "8g", 0.1162, 0.3653, 0.25], ["Sn", "4c", 0, 0.8146, 0.25], ["O", "4c", 0, 0.5113, 0.25], ["O", "8g", 0.2301, 0.4868, 0.25], ["O", "16h", 0.1136, 0.2233, 0.0238]], "relaxed_in": "r²SCAN", "starting_structure": "a calculated one from the Alexandria database"}, "ground_state": {"method": "r²SCAN", "program": "dft", "energy_above_hull_meV_per_atom": 112, "magnetic_order": "none"}, "notes_on_the_results": {"notes": ["By Löwdin's projections, Sn's valence shell holds 1.76 s and 1.32 p electrons, of which the p orbital along the axis of Vzz holds 0.53 electrons, and the two across it 0.40 each on average. These counts move charge from anions to cations, so they compare only between sites with like neighbours, and to about 0.03 electron. In our tests an imbalance of under 0.2 electron followed the gradient poorly. In a few test crystals an s electron was worth about +3.6 mm/s of shift, and a p electron −0.4."]}, "run_times": {"this_property": ["r²SCAN single point with electric field gradients (24 atoms, 128 k-points): 11 s on 16 vCPUs (AMD EPYC).", "r²SCAN single point (24 atoms, 128 k-points): 11 s on 16 vCPUs (AMD EPYC).", "Together these used 5.9 vCPU-minutes."]}}